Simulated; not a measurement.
{"material": "amorphous Sb₅₃Te₂₈S₁₉", "family": "selector and phase-change alloys", "design": {"base": "Sb", "second": "Te", "second_percent": 28, "third": "S", "third_percent": 19, "fourth": null, "fourth_percent": 0}, "nominal_atomic_percent": {"S": 19.0, "Sb": 53.0, "Te": 28.0}, "method": "One cell of this glass, which learned potentials quenched from the melt and DFT then relaxed. One cell's values scatter about the glass's. The melts were cooled under a load, which was chosen to bring six trial glasses near their measured densities. So fast a quench leaves more disorder than a real glass has, and the composition may really crystallise or unmix. VASP then calculated the cells in r²SCAN+rVV10 at one k-point, without spin. A cell counts as relaxed if no force is over 0.15 eV/Å. A learned potential proposes how the ions follow a strain or a field, and directions in which it slides are pinned. That can leave one cell's modulus a fifth too high. The moduli are Voigt's averages, an upper bound. Neighbours are counted within 0.4 Å of the sum of their covalent radii but not across four-membered rings, and their means are over the atoms. The mean bond length averages each kind of bond's median. The formation energy is from the elements' crystals and molecules, whose runs had their own cutoff and k-meshes, with no correction. The electrons' responses are plain r²SCAN's. The spectrum is of independent electrons on a finer mesh, with the empty bands raised by HSE06's shift. Tauc's line is fitted where α is 100,000 to 400,000 per cm. The index is at 1550 nm, from that spectrum alone. The index leaves out the defects' absorption, below the Tauc gap or under 0.25 eV in r²SCAN. A nearly gapless cell's index can be a fifth from the others'.", "check_against_measurements": {"summary": "Against measurements on chalcogenide films and glasses, this method's mean error, and its root-mean-square error in a change, were: density 3% low and 4% (32 cases, and 1 with no value); Young's modulus 14% low and 20% (32 cases); index 7% high and 11% (18 cases); dielectric constant κ 4% high and 24% (8 cases, and 2 with no value); Tauc gap 22% low and 29% (27 cases). Over amorphous materials of all sorts, they were 1% high and 2% for 50 bond lengths, and 1% high and 13% for 53 coordination numbers. Between like materials the Tauc gap did no better than predicting no change. There were too few cases to judge dielectric constant κ. No formation energy or thermal conductivity was compared.", "properties": {"density": {"bar": "met", "least_change_taken_as_resolved": "10%"}, "Young's modulus": {"bar": "missed, with an error in a change of 20%, against a bar of 13% and 44% for predicting no change", "least_change_taken_as_resolved": "22%"}, "refractive index": {"bar": "missed, with an error in a change of 11%, against a bar of 3.5% and 22% for predicting no change", "least_change_taken_as_resolved": "13%"}, "mean bond length": {"bar": "missed, with an error in a change of 2.7% among films, against a bar of 2% and 22% for predicting no change", "least_change_taken_as_resolved": "4%"}, "mean coordination number": {"bar": "missed, with an error in a change of 13% (15% among films), against a bar of 10% and 69% for predicting no change", "least_change_taken_as_resolved": "17%"}}, "failed": {"Tauc gap, between like materials": "an error in a change of 29%, against a bar of 9% and 24% for predicting no change"}}, "doubts": ["Its gap in r²SCAN is under 0.25 eV on the spectrum's finer mesh, and defect levels often inflate such a cell's ε∞, which here is 21.5."], "atoms_in_the_cell": {"S": 19, "Sb": 54, "Te": 28}, "density_g_per_cm3": 5.465, "youngs_modulus_gpa": 21.147, "mean_coordination": 2.653, "mean_bond_length_angstrom": 2.785, "formation_energy_ev_per_atom": -0.021, "refractive_index": 4.744, "tauc_gap_ev": 0.554, "bulk_modulus_gpa": 20.276, "shear_modulus_gpa": 7.973, "electronic_dielectric_constant": 21.473, "hse06_gap_between_levels_at_gamma_ev": 0.681, "failures": [], "structure_from_the_learned_potential": {"cubic_cell_side_angstrom": 14.546, "positions_angstrom": {"S": [[5.334, 12.775, 8.932], [5.869, 9.873, 11.333], [9.129, 3.958, 0.578], [0.123, 2.889, 10.669], [10.381, 11.667, 6.617], [6.0, 12.418, 1.916], [5.051, 7.937, 4.756], [5.886, 4.599, 5.28], [12.518, 4.989, 8.599], [9.912, 10.937, 12.344], [2.15, 0.685, 13.293], [1.441, 12.941, 4.866], [9.222, 0.845, 7.391], [2.353, 1.231, 2.413], [4.973, 4.127, 11.638], [12.152, 5.419, 2.289], [2.386, 8.597, 7.035], [1.787, 5.374, 8.81], [1.946, 8.547, 10.564]], "Sb": [[14.354, 1.239, 4.585], [12.232, 8.974, 3.973], [5.508, 7.789, 12.632], [11.257, 10.645, 8.71], [2.417, 2.627, 0.35], [8.052, 2.062, 12.829], [4.402, 0.438, 12.201], [11.629, 5.204, 12.588], [11.512, 6.233, 4.635], [13.921, 11.844, 5.633], [1.19, 7.399, 1.184], [14.382, 13.191, 10.278], [3.811, 4.835, 7.21], [7.646, 12.547, 7.878], [8.768, 10.533, 10.177], [2.797, 6.871, 5.315], [6.455, 8.281, 1.95], [7.217, 6.475, 6.134], [3.382, 6.489, 11.002], [3.268, 10.972, 2.621], [9.17, 7.506, 9.967], [11.095, 8.142, 1.468], [4.131, 9.25, 0.529], [10.642, 13.74, 3.459], [5.88, 11.426, 14.179], [7.98, 9.409, 14.324], [10.186, 1.701, 9.529], [4.482, 10.447, 9.312], [12.27, 3.193, 5.182], [14.069, 1.28, 12.436], [2.97, 12.773, 6.882], [7.281, 3.889, 10.615], [4.0, 2.512, 3.731], [9.686, 9.559, 5.254], [7.162, 10.997, 3.595], [13.553, 10.87, 11.808], [7.669, 4.132, 2.555], [13.8, 10.903, 1.628], [14.106, 5.285, 11.12], [1.702, 10.437, 12.884], [1.098, 2.795, 6.779], [13.522, 8.644, 14.388], [10.258, 13.403, 12.565], [10.432, 4.701, 9.949], [4.877, 10.354, 5.263], [7.37, 13.538, 5.149], [5.435, 2.686, 13.887], [3.7, 2.361, 10.053], [12.849, 2.574, 7.998], [7.468, 2.412, 6.308], [10.83, 2.149, 1.114], [0.736, 7.602, 8.57], [5.828, 5.592, 0.804], [0.021, 5.083, 2.637]], "Te": [[10.82, 7.934, 7.337], [12.56, 14.289, 6.219], [13.0, 14.387, 2.17], [9.183, 4.52, 6.951], [6.144, 1.645, 8.811], [2.839, 12.303, 11.087], [7.66, 14.152, 11.423], [7.962, 6.22, 12.423], [9.93, 1.929, 4.037], [9.892, 10.756, 1.406], [0.395, 11.227, 8.219], [6.203, 1.577, 2.153], [9.12, 14.408, 0.951], [6.915, 9.788, 7.471], [13.001, 12.747, 13.852], [1.513, 12.355, 0.602], [1.943, 0.516, 8.306], [3.508, 5.065, 2.369], [1.688, 5.505, 13.151], [11.476, 13.452, 9.806], [11.592, 7.891, 11.403], [14.452, 5.645, 5.542], [11.261, 2.025, 12.625], [8.844, 6.939, 3.532], [14.152, 2.998, 0.257], [1.114, 9.303, 3.478], [5.627, 6.474, 8.686], [4.635, 14.102, 4.943]]}}, "structure_relaxed_by_dft": {"cubic_cell_side_angstrom": 14.841, "positions_angstrom": {"S": [[5.38, 13.066, 9.178], [5.78, 10.332, 11.637], [9.27, 4.072, 0.41], [0.24, 3.015, 11.019], [10.547, 11.729, 6.824], [6.414, 12.651, 2.11], [5.231, 8.02, 4.836], [6.203, 4.57, 5.352], [12.829, 5.02, 8.859], [9.519, 11.226, 12.384], [2.465, 0.533, 13.829], [1.47, 13.367, 5.031], [9.266, 0.555, 7.457], [2.318, 1.48, 2.621], [5.053, 4.337, 11.615], [12.456, 5.498, 2.397], [2.642, 8.734, 7.209], [1.956, 5.511, 8.901], [1.915, 8.748, 10.755]], "Sb": [[14.478, 1.227, 4.669], [12.4, 9.159, 3.99], [5.549, 8.183, 12.868], [11.348, 10.66, 8.948], [2.508, 2.566, 0.412], [8.179, 2.363, 12.905], [4.471, 0.681, 12.382], [12.337, 5.574, 12.984], [11.818, 6.365, 4.676], [14.29, 12.166, 5.769], [1.148, 7.739, 1.483], [0.016, 13.322, 10.427], [3.884, 4.962, 7.278], [7.667, 12.609, 8.145], [8.852, 10.158, 10.286], [2.96, 7.061, 5.392], [6.667, 8.454, 2.001], [7.56, 6.37, 6.302], [3.525, 6.798, 11.163], [3.258, 11.281, 2.739], [9.634, 7.166, 10.265], [11.259, 8.394, 1.46], [4.318, 9.533, 0.71], [10.486, 14.13, 3.35], [6.05, 11.713, 14.696], [8.075, 9.613, 14.538], [10.07, 1.177, 9.64], [4.431, 10.787, 9.596], [12.455, 3.257, 5.318], [14.357, 1.389, 12.738], [3.087, 13.148, 6.953], [7.3, 4.136, 10.542], [4.128, 2.764, 3.701], [9.977, 9.575, 5.542], [7.378, 11.141, 3.838], [13.911, 11.099, 12.111], [7.814, 4.248, 2.406], [13.927, 11.273, 1.567], [14.76, 5.452, 11.425], [1.719, 10.661, 13.192], [0.966, 2.772, 6.854], [13.816, 8.834, 14.81], [10.303, 13.586, 12.805], [11.151, 4.462, 10.608], [5.048, 10.405, 5.413], [7.458, 13.605, 5.372], [5.568, 3.009, 13.838], [3.64, 2.484, 10.144], [13.166, 2.649, 8.093], [7.685, 2.396, 6.368], [10.946, 2.212, 0.994], [0.924, 7.769, 8.656], [5.93, 5.882, 0.802], [0.049, 5.265, 2.705]], "Te": [[11.361, 8.052, 7.559], [12.736, 14.486, 6.258], [12.918, 14.69, 2.136], [9.356, 4.378, 7.407], [6.119, 1.811, 8.95], [2.745, 12.663, 11.415], [8.025, 14.73, 11.338], [7.885, 6.426, 12.514], [10.046, 2.075, 4.107], [10.126, 10.991, 1.173], [0.239, 11.366, 8.379], [6.184, 1.771, 2.004], [9.053, 0.073, 0.92], [6.817, 9.939, 7.74], [13.191, 12.965, 14.121], [1.528, 12.501, 0.653], [1.993, 0.492, 8.464], [3.644, 5.311, 2.419], [1.978, 5.778, 13.395], [11.639, 13.612, 10.113], [11.733, 8.141, 11.839], [0.014, 5.578, 5.528], [11.54, 1.81, 12.876], [9.173, 6.896, 3.636], [14.538, 2.93, 0.255], [1.132, 9.624, 3.655], [5.742, 6.53, 8.72], [4.854, 14.632, 5.294]]}}, "run_times": ["melt and quench on a learned NEP in LAMMPS, and an anneal on PET-MAD-S 1.6, 6 runs (99 to 101 atoms): 729 to 1,407 s each on 4 vCPUs (AMD EPYC, Intel Xeon).", "r²SCAN+rVV10 relaxation in VASP, 6 runs (99 to 101 atoms): 820 to 2,787 s each on 16 vCPUs (AMD EPYC, Intel Xeon).", "r²SCAN response to a field in VASP, 4 runs (99 to 101 atoms): 3,903 to 11,432 s each on 16 vCPUs (AMD EPYC).", "r²SCAN+rVV10 elastic constants in VASP, 6 runs (99 to 101 atoms): 856 to 1,545 s each on 16 vCPUs (AMD EPYC, Intel Xeon).", "HSE06 levels in VASP, 4 runs (99 to 101 atoms): 214 to 244 s each on 16 vCPUs (AMD EPYC, Intel Xeon).", "r²SCAN optical spectrum in VASP, 4 runs (99 to 101 atoms): 563 to 846 s each on 16 vCPUs (AMD EPYC).", "r²SCAN+rVV10 force constants in VASP (101 atoms): 772 s on 16 vCPUs (Intel Xeon)."]}